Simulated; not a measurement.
{"formula": "CrVO3", "space_group": "P1", "property": "magnetic ground state among collinear orders", "method": {"name": "r²SCAN+U (U = 1 eV on Cr and 1 eV on V)", "program": "dft", "known_error": "On oxides and halides with a U in our tests, it told rightly whether a magnet has a net moment or is an antiferromagnet in 158 of 184, missed measured ordered moments by 0.3 μB on average, and gave an order to 10 of 11 that really have none."}, "notes": ["The moments are spins alone, and a site's is that within a sphere whose radius is about 0.4 of its atom's shortest bond.", "A label such as Cr1 counts that element's sites, in the structure's order.", "In our tests on oxides, the gap in r²SCAN with a U missed measured ones by 0.5 eV on average, and was about as often too wide as too narrow."], "caution": "Some of these results are doubtful; see the notes after them.", "values": {"magnetic_order": "antiferromagnetic", "kind_of_order_is_decided_in_this_method": true, "net_moment_μB_per_formula_unit": 0.0, "site_moments_μB": {"Cr1": [2.36, -2.36], "Cr2": [2.42, -2.42], "Cr3": [2.37, -2.37], "Cr4": [2.42, -2.42], "V1": [1.51, -1.51], "V2": [1.51, -1.51], "V3": [1.48, -1.48], "V4": [1.49, -1.49]}, "list_of_orders": [{"order": "the ground state's order (spins opposed in none of the Cr1–Cr2 pairs at 2.71 Å, all of the Cr4–V1 pairs at 2.73 Å, none of the V1–V2 pairs at 2.96 Å, all of the Cr2–V1 pairs at 3.65 Å, all of the Cr3–V4 pairs at 3.66 Å, all of the Cr2–V4 pairs at 3.66 Å and none of the Cr3–V4 pairs at 3.70 Å)", "energy_meV_per_magnetic_atom": -18.1}, {"order": "spins opposed in all of the Cr1–Cr2 pairs at 2.71 Å, all of the Cr4–V1 pairs at 2.73 Å, none of the V1–V2 pairs at 2.96 Å, none of the Cr2–V1 pairs at 3.65 Å, all of the Cr3–V4 pairs at 3.66 Å, all of the Cr2–V4 pairs at 3.66 Å and all of the Cr3–V4 pairs at 3.70 Å", "energy_meV_per_magnetic_atom": -17.2}, {"order": "spins opposed in all of the Cr1–Cr2 pairs at 2.71 Å, all of the Cr4–V1 pairs at 2.73 Å, all of the V1–V2 pairs at 2.96 Å, none of the Cr2–V1 pairs at 3.65 Å, all of the Cr3–V4 pairs at 3.66 Å, all of the Cr2–V4 pairs at 3.66 Å and all of the Cr3–V4 pairs at 3.70 Å", "energy_meV_per_magnetic_atom": -15.2}, {"order": "Cr opposed to V (spins opposed in none of the Cr1–Cr2 pairs at 2.71 Å, all of the Cr4–V1 pairs at 2.73 Å, none of the V1–V2 pairs at 2.96 Å, all of the Cr2–V1 pairs at 3.65 Å, all of the Cr3–V4 pairs at 3.66 Å, all of the Cr2–V4 pairs at 3.66 Å and all of the Cr3–V4 pairs at 3.70 Å)", "energy_meV_per_magnetic_atom": -2.1}, {"order": "parallel spins", "energy_meV_per_magnetic_atom": 0}]}, "structure": {"cell": {"a": 4.988, "b": 5.416, "c": 7.406, "alpha": 83.29, "beta": 90.02, "gamma": 89.87}, "sites": [["Cr", "1a", 0, 0, 0], ["Cr", "1a", -0.002, 0.6077, 0.8037], ["Cr", "1a", 0.4995, 0.1074, 0.3019], ["Cr", "1a", 0.4994, 0.4963, 0.9992], ["V", "1a", 0.5001, 0.1006, 0.8044], ["V", "1a", 0.5, 0.5037, 0.5012], ["V", "1a", 1.0054, 1.005, 0.4996], ["V", "1a", 1.0021, 0.6049, 0.297], ["O", "1a", 0.1578, 0.957, 0.2439], ["O", "1a", 0.1498, 0.6494, 0.5541], ["O", "1a", 0.1928, 0.3041, 0.9017], ["O", "1a", 0.3035, 0.8, 0.9026], ["O", "1a", 0.3463, 0.4536, 0.2463], ["O", "1a", 0.3505, 0.1454, 0.5537], ["O", "1a", 0.6534, 0.1506, 0.0562], ["O", "1a", 0.6515, 0.4577, 0.7502], ["O", "1a", 0.6955, 0.8032, 0.4007], ["O", "1a", 0.8043, 0.2998, 0.3994], ["O", "1a", 0.8443, 0.6512, 0.0518], ["O", "1a", 0.85, 0.9554, 0.7522]], "relaxed_in": "r²SCAN+U (U = 1 eV on Cr and 1 eV on V)", "starting_structure": "a calculated one from the Materials Project"}, "ground_state": {"method": "r²SCAN+U", "program": "dft", "energy_above_hull_meV_per_atom": 7}, "notes_on_the_results": {"notes": ["By their coarse meshes of k-points, the list's energies can be several meV off.", "Spins are opposed in all of the Cr4–V1 pairs at 2.72 Å and in all of the Cr3–V2 pairs at 2.74 Å.", "This is the lowest state found from 53 collinear starts. The list's distances and energies, per Cr or V atom, are from rougher runs with fewer k-points, on the structure relaxed from parallel spins. With the two compared states relaxed and with the full k-points, this state lies 24 meV per Cr or V atom below parallel spins. The list leaves out further states, from −14.4 up.", "The electrons with a U may settle in several states, and this is the lowest that a search found in this cell."]}}